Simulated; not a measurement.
{"formula": "Mo2Ir2PtB5", "space_group": "Imm2", "property": "Mössbauer parameters", "of": {"nucleus": "193Ir"}, "method": {"name": "r²SCAN", "program": "dft", "known_error": "These runs use's own PAW data, which differ from the ground state's."}, "notes": ["Spin–orbit coupling is left out, which can move the gradients at and beside Ir and Pt. In our tests it moved some heavy elements' by next to nothing, and Bi's in Bi₂Se₃ by over half."], "values": {"sites": {"Ir": {"isomer_shift_mm_per_s": -0.04, "quadrupole_splitting_mm_per_s": 2.19, "Vzz_1e21_V_per_m2": 12.9, "asymmetry": 0.78, "Vzz_axis": "along a"}}}, "structure": {"cell": {"a": 2.888, "b": 15.761, "c": 4.717}, "sites": [["Mo", "4d", 0, 0.3465, 0], ["Ir", "4d", 0, 0.0951, 0.0032], ["Pt", "2a", 0, 0, 0.502], ["B", "2b", 0, 0.5, 0.6404], ["B", "4d", 0, 0.2204, 0.8022], ["B", "4d", 0, 0.2211, 0.2003]], "relaxed_in": "r²SCAN", "starting_structure": "a calculated one, made by putting other elements into a structure from the Materials Project or the Crystallography Open Database and relaxing it with the learned potential PET-OMat"}, "ground_state": {"method": "r²SCAN", "program": "dft", "energy_above_hull_meV_per_atom": 17, "magnetic_order": "none"}, "notes_on_the_results": {"notes": ["The parameters are for atoms at rest. Velocities are for the γ ray of 73 keV. The splitting has the sign of eQVzz, for the ground level's tabulated quadrupole moment Q of +751 mb (Stone, IAEA, INDC(NDS)-0833, 2021).", "By Löwdin's projections in the DFT code, Ir's d orbitals hold 7.78 electrons, and dxy + dx²−y² − (dxz + dyz)/2 − dz² is +0.01, with z along the axis of Vzz. These counts move charge from anions to cations, so they compare only between sites with like neighbours, and to about 0.03 electron. A positive imbalance makes Vzz more positive, but uneven p orbitals, which aren't counted, often outweigh it.", "The isomer shift is against Ir metal, from the density at the nucleus by a straight line that is fitted to the measured shifts of 7 sites. So few sites make the known error itself unsure, and five of them are complex ions, which we calculated in salts of our own choice."]}, "run_times": {"this_property": ["r²SCAN single point with electric field gradients (10 atoms, 3,840 k-points): 2.4 min on 4 vCPUs (Intel Xeon).", "r²SCAN single point with electric field gradients on a coarser k-mesh as a check (10 atoms, 1,875 k-points): 38 s on 4 vCPUs (Intel Xeon).", "r²SCAN single point (10 atoms, 972 k-points): 42 s on 4 vCPUs (AMD EPYC).", "Together these used 15 vCPU-minutes."]}}